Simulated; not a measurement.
{"title": "the dangling bond of (*Ge)₃Ge• taking F from CH₂F₂, on Ge(111), with one H on each top Ge atom", "sort": "a dangling bond's halogenation", "process": "chemical etching, by neutral molecules or atoms in a vacuum, with no ions, light or solvent", "equation": "(*Ge)₃Ge• + CH₂F₂(g) → (*Ge)₃GeF + CH₂F(g)", "notation": "A star marks an atom that is bound to the rest of the solid, a dot a dangling bond, and (g) one molecule or atom in the gas.", "surface": "Ge(111), with one H on each top Ge atom. On the reacting Ge atom, H was taken off, which leaves a dangling bond.", "molecules": ["CH₂F₂, difluoromethane"], "series": [{"series": "A dangling bond takes a halogen from a molecule (the surface: Ge(111), with one H on each top Ge atom; the site: 1; the atom's end groups: none; the atom's bonds to the solid: 3)", "what_changes": "the etchant", "here": "CH₂F₂"}, {"series": "A dangling bond takes a halogen from a molecule (the etchant: CH₂F₂; the atom's end groups: none; the atom's bonds to the solid: 3)", "what_changes": "the surface and its site", "here": "Ge(111), with one H on each top Ge atom; site 1; (*Ge)₃Ge"}], "method": {"slab": "The slab was cut from the bulk crystal, with 3 bilayers and an H-capped back. The lowest bilayer and its H are held. For this record DFT relaxed all but the 27 held atoms of the slab's 71 (Ge₅₄H₁₇), in a periodic cell of 12.00 by 12.00 Å at 120° (1.25 nm²) that is 27.5 Å high. The cell's sides and the held atoms' places were set beforehand, with our DFT code, another plane-wave PAW code.", "dft": "Plane-wave PAW DFT in VASP 6.6.1, with a cutoff of 500 eV, a 2×2 mesh of k-points shifted from Γ by 0.5 and 0.5 of a step, Gaussian smearing of 0.01 eV and a dipole correction. Each gas is one molecule in a box, at the same cutoff. The PAW datasets are VASP's C_GW_new, F_GW_new, Ge_GW, Ge_d and H_GW, whose projectors are applied in real space on slabs. Of an element's two, the one with the d shell as valence is for its atoms in the bonds that the search named, those that leave, those bound to N, O or F before the step, and a gas's. Structures were converged on r²SCAN+rVV10's own forces, to 0.045 eV/Å unless a doubt says otherwise, by our optimiser, in which a learned potential only chooses the next point. Each energy is then a single point from a fresh start, with its total moment held at a whole number. Where a closed shell on a slab had orbitals that polarise easily, or a narrow gap, a start with opposed moments was tried too, and a triplet if that won, if the gap was narrow or, in r²SCAN+rVV10, if one atom had filled and empty levels close together. A molecule with a small gap was tried at other total moments. Other methods began from r²SCAN+rVV10's moments, and on a slab kept an open shell's total. The lowest state is given, and that search can miss a lower one. The values in HSE06-D3(BJ), rev-vdW-DF2 and RPBE are such single points on r²SCAN+rVV10's structures, and not those methods' own minima or saddles. RPBE has no dispersion term, so can put a state that dispersion binds, as it does a large adsorbed molecule, far too high. Short launches in RPBE start each run, seed its spins, and print the charges of r²SCAN+rVV10's orbitals, which they then hold still. Their energies and forces, of which VASP can warn, aren't used. HSE06's exact exchange is on VASP's coarser grid (PRECFOCK = Fast), which by an estimate puts about 1% of such cases off by 0.02 to 0.05 eV, or over 10% of a small value.", "search": "Paths were searched with the potential PET-MAD (PET-MAD-S 1.6, learned from r²SCAN without spin), with D3(BJ) added. From 1 choice of reacting atoms it relaxed 110 poses with the bonds half made, tried to climb from 16 of them to saddles, and drove the bonds from 10 other starts, and found 4 paths, repeats included. 2 of the lowest paths were then tried in DFT. The record gives one that runs downhill from the gas if there is one, and otherwise the lowest, preferring those without side reactions. Each saddle has a negative curvature in DFT, and was followed down on both sides. A lower path, or another reaction altogether, may exist. Any barrier between the gas and the path's start wasn't searched for in DFT. Beside those counts, a second search from 33 new starts, with another learned potential, offered DFT two further paths. The path that is given came from it. The lowest product was also sought by a second search, from new starts.", "clusters": "A value “on a cluster” is the slab's in HSE06-D3(BJ), plus the named method's less HSE06-D3(BJ)'s on CH11F2Ge4, which is cut from each structure around the reacting atoms, with H on its 9 cut bonds. A gas is its own cluster. Those runs are PySCF's, all-electron and scalar-relativistic (X2C), with density fitting and no counterpoise correction. The functionals are in x2c-TZVPPall with added diffuse functions, and the VV10 and rVV10 terms are evaluated on densities that were converged without them. Whatever the cluster leaves out, such as most of a molecule's binding by dispersion, stays the hybrid's. As a test of the cut, the change from r²SCAN+rVV10 to HSE06-D3(BJ) in the barrier differs by 0.00 eV between cluster and slab, or 0% of that value. In six steps of deposition, ωB97M-V's values on a cluster lay a mean 0.07 eV (6%) from its values on the whole slab in our DFT code, mostly binding more, and 0.19 eV (25%) for one adsorption.", "zero_point_terms": "They are harmonic, from the vibrations of 9 atoms at and around the reacting bonds, with all the others held. DFT's are from central differences of 0.03 Å, which soften the turning of an X–H, so that a free H₂'s or HF's reads up to about 200i cm⁻¹. "}, "known_errors": ["For five abstractions of H from silanes and germane by H or Br atoms in the gas, whose measured activation energies are 0.03 to 0.22 eV, r²SCAN+rVV10 and HSE06-D3(BJ) gave no barrier, and CCSD(T) on r²SCAN+rVV10's paths was 67% too low, so all missed our mark. These checks, and any counts of repeated searches, are from calculations in our DFT code, another code. The quickest 26 of 28 steps that were searched afresh in both codes had the same sort of outcome, though in one a search found only a part of the path. Their r²SCAN+rVV10 barriers and other energies differed by a mean 0.018 eV (under 2%), and by at most 0.05 eV but for two reaction energies (0.13 and 0.28 eV), whose searches probably found different products. The other 2 weren't compared.", "In a random 44 steps with a whole barrier, a harder search from another seed moved that by a mean 0.04 eV (3%), and lowered no highest saddle by over 0.05 eV, but in two it found only a barrier 0.3 or 0.5 eV (5 or 48%) higher. Of eight with a partial or stray path, it lowered one by 1.05 eV (75% of those barriers' mean). Of 11 with no barrier, it gave a saddle in one. ", "Energies are electronic ones, extrapolated to no smearing, with no zero-point, thermal or entropy terms and no spin–orbit coupling. They hold for this slab and coverage, and the slab's size wasn't varied for this case."], "doubts": ["Semilocal DFT spreads an unpaired electron too widely, which usually lowers a radical's barriers, and can remove them."], "reacting_bonds": {"mechanism_searched": "The reacting Ge atom takes F from the molecule, whose rest leaves as a radical. Its taking H instead wasn't searched, and may be easier.", "site_and_mechanism": "directly", "bonds_to_form": ["Ge46–F75"], "bonds_to_break": ["F75–C72"]}, "outcome": "One saddle was found on the path.", "values": [{"quantity": "barrier", "definition": "The energy of the saddle less that of the path's start.", "eV": {"r²SCAN+rVV10": 1.18, "HSE06-D3(BJ)": 1.41, "rev-vdW-DF2": 1.01, "RPBE": 1.0, "ωB97M-V on a cluster": 1.58}, "agreement": "The slab's 3 methods with dispersion span 0.40 eV, or 34% of r²SCAN+rVV10's value.", "zero_point_term_to_add_eV": {"r²SCAN+rVV10": -0.11}}, {"quantity": "saddle's energy from the gas", "definition": "The energy of the saddle less that of the reactants apart. It's negative where the saddle lies below the gas's level.", "eV": {"r²SCAN+rVV10": 1.02, "HSE06-D3(BJ)": 1.29, "rev-vdW-DF2": 0.88, "RPBE": 1.15, "ωB97M-V on a cluster": 1.47}, "agreement": "The slab's 3 methods with dispersion agree on the sign, and span 0.41 eV, or 40% of r²SCAN+rVV10's value. RPBE, without dispersion, has the same sign as r²SCAN+rVV10.", "zero_point_term_to_add_eV": {"r²SCAN+rVV10": -0.09}}, {"quantity": "reverse barrier", "definition": "The energy of the saddle less that of the path's end.", "eV": {"r²SCAN+rVV10": 0.9, "HSE06-D3(BJ)": 1.01, "rev-vdW-DF2": 0.57, "RPBE": 0.67, "ωB97M-V on a cluster": 1.21}, "agreement": "The slab's 3 methods with dispersion span 0.44 eV, or 49% of r²SCAN+rVV10's value.", "zero_point_term_to_add_eV": {"r²SCAN+rVV10": 0.04}}, {"quantity": "largest rise", "definition": "Each method's own largest rise from one state to a later one, between the reactants and the products, among the states that it calculated. In r²SCAN+rVV10 it's from the path's start to the saddle.", "eV": {"r²SCAN+rVV10": 1.18, "HSE06-D3(BJ)": 1.41, "rev-vdW-DF2": 1.01, "RPBE": 1.15, "ωB97M-V on a cluster": 1.58}, "agreement": "The slab's 3 methods with dispersion span 0.40 eV, or 34% of r²SCAN+rVV10's value.", "zero_point_term_to_add_eV": {"r²SCAN+rVV10": -0.11}}, {"quantity": "adsorption energy", "definition": "The energy of the path's start less that of the reactants apart. It's negative where the gas binds, before it reacts. Only places near the reacting sites were searched.", "eV": {"r²SCAN+rVV10": -0.15, "HSE06-D3(BJ)": -0.12, "rev-vdW-DF2": -0.13, "RPBE": 0.15, "ωB97M-V on a cluster": -0.12}, "agreement": "The slab's 3 methods with dispersion agree on the sign, and span 0.03 eV, or 20% of r²SCAN+rVV10's value. RPBE, without dispersion, has the opposite sign to r²SCAN+rVV10.", "zero_point_term_to_add_eV": {"r²SCAN+rVV10": 0.02}}, {"quantity": "reaction energy", "definition": "The energy of the products apart less that of the reactants apart. It's negative where the step releases energy. The surface after was relaxed from this path's end, and may not be in its lowest form.", "eV": {"r²SCAN+rVV10": 0.26, "HSE06-D3(BJ)": 0.41, "rev-vdW-DF2": 0.45, "RPBE": 0.42, "ωB97M-V on a cluster": 0.39}, "agreement": "The slab's 3 methods with dispersion agree on the sign, and span 0.19 eV, or 73% of r²SCAN+rVV10's value. RPBE, without dispersion, has the same sign as r²SCAN+rVV10.", "zero_point_term_to_add_eV": {"r²SCAN+rVV10": -0.16}}, {"quantity": "reaction energy before anything leaves", "definition": "The energy of the path's end less that of the reactants apart.", "eV": {"r²SCAN+rVV10": 0.12, "HSE06-D3(BJ)": 0.27, "rev-vdW-DF2": 0.31, "RPBE": 0.48, "ωB97M-V on a cluster": 0.25}, "agreement": "The slab's 3 methods with dispersion agree on the sign, and span 0.19 eV, or 158% of r²SCAN+rVV10's value. RPBE, without dispersion, has the same sign as r²SCAN+rVV10.", "zero_point_term_to_add_eV": {"r²SCAN+rVV10": -0.13}}, {"quantity": "desorption energy of what leaves", "definition": "The energy of the products apart less that of the path's end. It includes the surface's relaxation afterwards, and no barrier to it was searched for.", "eV": {"r²SCAN+rVV10": 0.15, "HSE06-D3(BJ)": 0.14, "rev-vdW-DF2": 0.14, "RPBE": -0.06, "ωB97M-V on a cluster": 0.13}, "agreement": "The slab's 3 methods with dispersion agree on the sign, and span 0.01 eV, or 7% of r²SCAN+rVV10's value. RPBE, without dispersion, has the opposite sign to r²SCAN+rVV10.", "zero_point_term_to_add_eV": {"r²SCAN+rVV10": -0.04}}], "rate_constants": {"about": "log₁₀ of rates in s⁻¹ over one saddle at one site, by harmonic transition-state theory. Each takes its method's energies, and r²SCAN+rVV10's quantum vibrations of the atoms that the zero-point terms cover, with those under 50 cm⁻¹ raised to that. The spread is that of the methods with dispersion. It isn't the whole error, since tunnelling, other paths, anharmonic motion and the other atoms' entropy are left out. None is given where a barrier is too low for the theory, or from a molecule that the method binds by under 3kT. They haven't been checked against measurements, and aren't rates of growth or etching.", "tables": [{"of": "From the gas over the saddle. It's for a free site and an ideal gas at 1 Torr, and holds while adsorbed molecules mostly desorb again. None is given where they would mostly fill the site.", "rates": [{"celsius": 25, "log10_per_second": {"r²SCAN+rVV10": -13.7, "HSE06-D3(BJ)": -18.2, "rev-vdW-DF2": -11.3, "RPBE": -15.8, "ωB97M-V on a cluster": -21.2}, "spread_in_decades": 9.9}, {"celsius": 250, "log10_per_second": {"r²SCAN+rVV10": -6.3, "HSE06-D3(BJ)": -8.9, "rev-vdW-DF2": -4.9, "RPBE": -7.5, "ωB97M-V on a cluster": -10.6}, "spread_in_decades": 5.7}, {"celsius": 600, "log10_per_second": {"r²SCAN+rVV10": -2.1, "HSE06-D3(BJ)": -3.6, "rev-vdW-DF2": -1.3, "RPBE": -2.8, "ωB97M-V on a cluster": -4.7}, "spread_in_decades": 3.4}]}, {"of": "From the path's start over the saddle. The molecule can desorb instead, so this doesn't rank gases by how readily they react.", "rates": [{"celsius": 25, "log10_per_second": {"r²SCAN+rVV10": -5.9, "HSE06-D3(BJ)": -9.8, "rev-vdW-DF2": -3.0, "RPBE": null, "ωB97M-V on a cluster": -12.7}, "spread_in_decades": 9.7}]}, {"of": "Backwards from the path's end over the saddle. The molecule can desorb instead, so this doesn't rank gases by how readily they react.", "rates": [{"celsius": 25, "log10_per_second": {"r²SCAN+rVV10": -3.8, "HSE06-D3(BJ)": -5.6, "rev-vdW-DF2": 1.8, "RPBE": null, "ωB97M-V on a cluster": -9.0}, "spread_in_decades": 10.8}]}]}, "notes": ["A separate search over sites and conformers found no product of this equation alone that lies more than 0.05 eV below this path's."], "states": {"about": "All of these are r²SCAN+rVV10's, unless a key names another method. An atom's number is its place in the cell, and a bonded neighbour is any atom within about 1.3 times the sum of the covalent radii, which at a saddle can be a mere contact. Energies count from the surface before the step, with any arriving gas far away. An imaginary wavenumber is from DFT's curvature along a direction that the optimiser's model gave, so its size is roughly a lower limit. Stiff vibrations are the harmonic ones above 1300 cm⁻¹, of the atoms around the reacting bonds alone. An atom's moment is that within its Voronoi cell. A slab's gap and edges are those of the whole thin slab at its k-points, surface states and underside included, so they aren't the material's own. Those points omit Γ, so they can overstate even the slab's gap, and serve only to compare states. Where a molecule has no bound empty level, its LUMO is a state of its box. The dipole is the whole cell's, and is positive where its positive end is on top. Bader's charges are left out where their basins were doubtful, and on a slab with covalent bonds between like atoms, where their signs can mislead. Hirshfeld's are on another scale, and are usually several times smaller. ", "in_order": [{"state": "the surface before the step", "is": "a minimum", "bonded_neighbours_Å": {"Ge46": "Ge39 2.44, Ge40 2.44, Ge37 2.44"}, "hirshfeld_charges_e": {"Ge46": 0.01}, "moments_muB": {"cell": 1.0, "Ge46": 0.6}, "gap_eV": {"r²SCAN+rVV10": 0.54, "HSE06-D3(BJ)": 0.88}, "band_edges_from_the_vacuum_eV": {"r²SCAN+rVV10": {"highest_filled": -4.71, "lowest_empty": -4.17}, "HSE06-D3(BJ)": {"highest_filled": -4.88, "lowest_empty": -4.0}}, "dipole_e_Å": -0.03}, {"state": "the arriving gas", "is": "a molecule of CH₂F₂", "lengths_Å": {"F75–C72": 1.36}, "stiff_vibrations_per_cm": [1437, 1518, 3028, 3103], "bonded_neighbours_Å": {"C72": "H73 1.09, H74 1.09, F75 1.36, F76 1.36", "F75": "C72 1.36"}, "hirshfeld_charges_e": {"C72": 0.13, "F75": -0.12}, "homo_lumo_gap_eV": {"r²SCAN+rVV10": 8.4, "HSE06-D3(BJ)": 9.16}}, {"state": "the path's start", "is": "a minimum", "energy_eV": -0.15, "lengths_Å": {"Ge46–F75": 3.58, "F75–C72": 1.36}, "stiff_vibrations_per_cm": [1434, 1509, 3034, 3111], "bonded_neighbours_Å": {"Ge46": "Ge39 2.44, Ge40 2.44, Ge37 2.44", "C72": "H74 1.09, H73 1.09, F76 1.36, F75 1.36", "F75": "C72 1.36"}, "hirshfeld_charges_e": {"Ge46": 0.01, "C72": 0.14, "F75": -0.1}, "moments_muB": {"cell": 1.0, "Ge46": 0.58}, "gap_eV": {"r²SCAN+rVV10": 0.57, "HSE06-D3(BJ)": 0.91}, "dipole_e_Å": 0.33}, {"state": "the saddle", "is": "a saddle", "energy_eV": 1.02, "lengths_Å": {"Ge46–F75": 2.06, "F75–C72": 1.78}, "angles_deg": {"C72–F75–Ge46": 167}, "imaginary_wavenumber_per_cm": 627, "stiff_vibrations_per_cm": [1478, 3112, 3259], "bonded_neighbours_Å": {"Ge46": "F75 2.06, Ge40 2.43, Ge39 2.43, Ge37 2.45", "C72": "H73 1.08, H74 1.08, F76 1.33, F75 1.78", "F75": "C72 1.78, Ge46 2.06"}, "hirshfeld_charges_e": {"Ge46": 0.1, "C72": 0.1, "F75": -0.19}, "moments_muB": {"cell": 1.0, "C72": 0.32, "Ge46": 0.27}, "gap_eV": {"r²SCAN+rVV10": 0.8, "HSE06-D3(BJ)": 1.07}, "dipole_e_Å": 0.28}, {"state": "the path's end", "is": "a minimum", "energy_eV": 0.12, "lengths_Å": {"Ge46–F75": 1.78, "F75–C72": 3.0}, "stiff_vibrations_per_cm": [1450, 3112, 3275], "bonded_neighbours_Å": {"Ge46": "F75 1.78, Ge37 2.44, Ge40 2.44, Ge39 2.44", "C72": "H73 1.08, H74 1.08, F76 1.35", "F75": "Ge46 1.78"}, "hirshfeld_charges_e": {"Ge46": 0.17, "C72": 0.01, "F75": -0.25}, "moments_muB": {"cell": 1.0, "C72": 0.73}, "gap_eV": {"r²SCAN+rVV10": 1.48, "HSE06-D3(BJ)": 1.81}, "dipole_e_Å": -0.17}, {"state": "the surface after the step", "is": "a minimum", "lengths_Å": {"Ge46–F75": 1.77}, "bonded_neighbours_Å": {"Ge46": "F75 1.77, Ge40 2.44, Ge39 2.44, Ge37 2.44", "F75": "Ge46 1.77"}, "hirshfeld_charges_e": {"Ge46": 0.17, "F75": -0.26}, "gap_eV": {"r²SCAN+rVV10": 1.48, "HSE06-D3(BJ)": 1.81}, "band_edges_from_the_vacuum_eV": {"r²SCAN+rVV10": {"highest_filled": -4.99, "lowest_empty": -3.5}, "HSE06-D3(BJ)": {"highest_filled": -5.17, "lowest_empty": -3.36}}, "dipole_e_Å": -0.21}, {"state": "the leaving gas", "is": "a molecule of CH₂F", "stiff_vibrations_per_cm": [1448, 3121, 3285], "bonded_neighbours_Å": {"C72": "H74 1.08, H73 1.08, F76 1.34"}, "hirshfeld_charges_e": {"C72": 0.01}, "moments_muB": {"molecule": 1.0, "C72": 0.73, "F76": 0.11}, "homo_lumo_gap_eV": {"r²SCAN+rVV10": 3.51, "HSE06-D3(BJ)": 4.29}}]}, "structures": {"about": "Positions in Å of the reacting groups and the atoms that hold them, with the vacuum along +z. The minima and saddles are r²SCAN+rVV10's. The slab is periodic in its plane, so two bonded atoms may be printed a cell apart.", "the path's start": "Ge37 2.01 8.07 14.06; Ge39 4.01 4.62 14.09; Ge40 5.99 8.07 14.08; Ge46 4.00 6.92 14.89; C72 6.99 5.57 18.52; H73 6.60 5.10 19.43; H74 7.51 6.51 18.70; F75 5.95 5.80 17.67; F76 7.85 4.70 17.92", "the saddle": "Ge37 1.99 8.08 14.07; Ge39 4.00 4.61 14.06; Ge40 6.00 8.08 14.05; Ge46 4.00 6.92 14.84; C72 4.98 6.62 18.51; H73 4.06 6.64 19.09; H74 5.69 7.44 18.55; F75 4.33 6.84 16.87; F76 5.55 5.42 18.46", "the path's end": "Ge37 1.98 8.09 14.06; Ge39 4.01 4.58 14.07; Ge40 6.03 8.09 14.07; Ge46 4.00 6.92 14.76; C72 6.13 6.71 18.60; H73 5.11 6.78 18.95; H74 6.74 7.55 18.28; F75 3.97 6.95 16.54; F76 6.41 5.56 17.95"}, "run_times": ["search for the step's paths with the learned potential PET-MAD and D3(BJ) (76 atoms): 1,245 s on 16 vCPUs (AMD EPYC).", "starts for a second search with the learned potential PET-MAD and D3(BJ) (76 atoms): 199 s on 8 vCPUs (Intel Xeon).", "searches for saddles and their ends with a learned potential, and not DFT (76 atoms): 42 s on one shared H100.", "single points on a second search's paths with the learned potential PET-MAD and D3(BJ) (76 atoms): 94 s on 4 vCPUs (AMD EPYC).", "search for the lowest product with the learned potential PET-MAD and D3(BJ) (76 atoms): 109 s on 16 vCPUs (AMD EPYC).", "first guesses at the step's saddles with the learned potential PET-MAD and D3(BJ) (76 atoms): 224 s on 16 vCPUs (AMD EPYC).", "relaxations with a learned potential, and not DFT (72 atoms): 8 s on one shared H100.", "checks of the proposed structures with the learned potential PET-MAD and D3(BJ) (76 atoms): 43 s on 8 vCPUs (AMD EPYC).", "single points of a molecule or a capped cluster in HSE06-D3(BJ), ωB97M-V, r²SCAN+rVV10, in a triple-zeta basis, in PySCF, 7 runs (4 to 18 atoms): 29 to 409 s each on 8 vCPUs (AMD EPYC, Intel Xeon)."]}